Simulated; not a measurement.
{"formula": "Mn3V(PO4)6", "space_group": "R3", "property": "surface energy and work function", "of": {"face": "(0 0 0 1)", "terminations": ["Mn, with 3 O at 0.18 Å, 3 O at 1.07 Å, 3 P at 1.31 Å and 3 O at 1.42 Å beneath it as cut", "Mn, with 3 O at 0.19 Å, 3 O at 1.07 Å, 3 P at 1.33 Å and 3 O at 1.48 Å beneath it as cut"]}, "method": {"name": "r²SCAN on a slab", "program": "dft", "known_error": "In our r²SCAN tests on four faces of Fe and Ni, work functions were 0.25 to 1.0 eV too low, and Fe's mean surface energy matched measurement; other magnets' are untested."}, "notes": ["The slab was started in the crystal's magnetic order, and no other was tried at the face.", "The surface stress is rough: in our test on one face of a metal, it went from 0.8 to 1.9 N/m with the mesh and the thickness.", "The moments are sizes, for each element's outermost atoms, however deep those lie. Each is within a sphere whose radius is about 0.4 of its atom's shortest bond, so a change in that bond at the face changes the value by that alone.", "The cut breaks 10.5 Mn–O (1.87 Å) bonds per nm², for the two new faces together.", "The slab's two sides differ, so its energy and stress are their means, and any pair of numbers is in the order of the terminations.", "In r²SCAN+U (U = 1.7 eV on Mn and 1 eV on V) the crystal is a metal. Here it's relaxed and cut without the U, which our slabs keep only for closed shells, or for magnets with a clear gap. The slab's d or f electrons may still have settled in other orbitals than the crystal's, which isn't checked directly.", "The slab's atoms weren't shaken in DFT, so any distortion that orders the orbitals at the face may have been missed. In our tests with a U on six faces whose ions have a choice of orbitals, shaking lowered two surface energies, by 12 and 23%.", "The slab is bare and stoichiometric. A learned potential (PET-OMat) chose its cut and starting positions, from which r²SCAN relaxed it, with its middle held. A reconstruction may have been missed, and no other thickness was tried.", "The remaining notes are on the crystal's structure and ground state.", "Without a U, r²SCAN can turn an insulating oxide or halide with moments into a metal.", "r²SCAN can give a metal moments that are too large, or that the real one lacks, and can choose the wrong order."], "caution": "Some of these results are doubtful; see the notes after them.", "values": {"mean_surface_energy_J_per_m2": 1.22, "work_function_eV": null, "mean_tensile_surface_stress_averaged_over_directions_N_per_m": 0.0, "outer_atoms_move_out_from_slab_middle_A": [{"Mn": -1.17}, {"Mn": -0.98}], "moment_within_spheres_of_topmost_atoms_μB": [{"Mn": 3.16}, {"Mn": 3.13}], "their_moment_within_spheres_in_the_crystal_μB": [{"Mn": 2.44}, {"Mn": 2.46}]}, "structure": {"cell": {"a": 8.127, "c": 21.373}, "sites": [["Mn", "3a", 0, 0, 0], ["Mn", "3a", 0, 0, 0.2143], ["Mn", "3a", 0, 0, 0.5065], ["V", "3a", 0, 0, 0.7213], ["P", "9b", 0.0021, 0.2855, 0.6087], ["P", "9b", 0.0024, 0.7212, 0.111], ["O", "9b", 0.0072, 0.8145, 0.0488], ["O", "9b", 0.0256, 0.1936, 0.9474], ["O", "9b", 0.0816, 0.2158, 0.5561], ["O", "9b", 0.0863, 0.2199, 0.2642], ["O", "9b", 0.1478, 0.48, 0.3368], ["O", "9b", 0.1596, 0.6851, 0.4373], ["O", "9b", 0.198, 0.7462, 0.8309], ["O", "9b", 0.2014, 0.7542, 0.1231]], "relaxed_in": "r²SCAN", "starting_structure": "a calculated one from the Alexandria database", "slab": {"atoms": 68, "thickness_A": 14.2, "surface_cell": {"a": 8.13, "b": 8.13, "gamma": 120.0}}}, "ground_state": {"method": "r²SCAN", "program": "dft", "energy_above_hull_meV_per_atom": 56, "magnetic_order": "ferrimagnetic", "kind_of_order_is_decided_in_this_method": false}, "notes_on_the_results": {"notes": ["The crystal has next to no gap, but the slab has one of 0.74 eV, and its Fermi level is taken at the middle of that. So its levels are unreliable, and aren't given as values.", "By its gap, even the slab's middle seems to have lost the crystal's carriers. So the surface energy and stress may depend on the slab's thickness, and needn't be a thick crystal's.", "Relaxing moves Mn atoms by up to 1.4 Å, so the values are of a face that has rearranged, and may no longer end as it was cut.", "The remaining notes are on the crystal's structure and ground state.", "The magnetic order is undecided, since the lowest states are too close to rank with confidence.", "The ground state's Fermi level lies less than 0.1 eV below a gap of about 1.8 eV, with 1 hole between them for every 34 atoms. A functional without exact exchange, or a high symmetry, can spread out a carrier that the real crystal traps."]}, "run_times": {"this_property": ["The learned potential PET-OMat, first guess at the structure, which DFT may not use (34 atoms): 19 s on 4 vCPUs (AMD EPYC).", "The learned potential PET-OMat, screening and relaxations of candidate slabs, 4 runs: from 2.9 min (at most 96 atoms, 1 face) to 17 min (at most 200 atoms, 11 faces) on 16 vCPUs (AMD EPYC), summing to 28 min.", "r²SCAN relaxation in a fixed cell, 4 runs (68 atoms, 25 k-points, spin-polarised, cell with vacuum): from 4.3 min (10 steps) to 18 min (24 steps) on 16 vCPUs, summing to 48 min.", "r²SCAN single point, 7 runs (spin-polarised): from 2.7 min to 8.5 min (both of those: 68 atoms, 49 k-points, cell with vacuum) on 16 vCPUs, summing to 44 min.", "r²SCAN single point with band energies (68 atoms, 49 k-points, bands at 20 k-points, spin-polarised, cell with vacuum): 4.7 min on 16 vCPUs (AMD EPYC).", "Together these used 33 vCPU-hours.", "These runs were for 4 cuts of its faces together."]}}